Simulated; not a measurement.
{"step": "cyclo[C(CH2CH3)(SiI)CHCHCHCH]* → (EtCp)* + SiI*", "abbreviations": {"EtCp": "ethylcyclopentadienyl, C7H9"}, "face": "CoSi₂(110)", "about": "Part of a network of reactions for the thermal atomic layer deposition of CoSi2 on itself. The slab was cut from the crystal at rev-vdW-DF2's lattice (a = 5.349 Å), and is 7.6 Å thick, with its lowest 60% of atoms held and Co and Si outermost. In rev-vdW-DF2 its surface energy is 16% above that of the lowest face that was tried, (111), at chemical potentials midway between those of the film's equilibria with its two neighbouring solids. In rev-vdW-DF2's tests of this slab with Cl, CO and an adatom, a finer k-mesh than the energies' moved an energy of adsorption by up to 0.03 eV (1.8%), a wider cell (where the site was the same) by 0.02 eV (1.3%), and more held layers by 0.03 eV (1.8%), where the percentages are of those energies' mean size.", "method": "Plane-wave PAW DFT in our DFT code. rev-vdW-DF2 made the structures and vibrations, from starts that learned potentials proposed, and r²SCAN+rVV10, optB88-vdW and RPBE are single points on those structures. optB88-vdW is close kin to rev-vdW-DF2, so their agreement shows little, and RPBE has no dispersion, so it binds large fragments too weakly. A star marks what is adsorbed. Each fragment is alone in its cell on a clean face, where a film that grows is crowded and rough. Energies are electronic, with no zero-point energy unless they say so. The slab is Co30Si60, with its lowest 54 atoms held, in a cell of 1.21 nm² by 27.5 Å, with a dipole correction. Its k-mesh is 2×2 shifted for structures and 3×3 shifted for energies, which are extrapolated from a Gaussian smearing of 0.2 eV. Each energy had a search for lower electronic states. rev-vdW-DF2's also tested for a magnet, and the other methods have spin only where it found one. Wavenumbers are with the slab held still, so by the reduced mass the stretch of a bond to one of its atoms is too low, by up to about half where that atom is much the lighter. Reactants and products are each at their lowest found, and apart, from runs that aren't among those timed here. Atoms count as bonded within 1.22 times the sum of their covalent radii plus 0.1 Å, and hollows of different stacking aren't told apart.", "search": "The learned potential PET-MAD began 18 scans and 40 guesses with the bonds half made, and refined the lowest, which it also tried at 24 other places. Another learned potential climbed from 32 copies of the lowest tops. DFT tried 4 of the lowest paths, and a lower one may exist. Moves between sites and conformers are taken to be faster than the step. One calculator jumped between all these structures, which is the likely cause of any warning on its trajectory's energy.", "known_errors": ["Against 15 barriers of small molecules on Ru, Rh, Ir and NiAl, derived from measurements (three are those of functionals that match molecular beams, one of them RPBE), the mean absolute error was 0.41 eV (46% of the mean size) in rev-vdW-DF2, 0.50 (55%) in r²SCAN+rVV10, 0.35 (39%) in optB88-vdW and 0.16 (18%) in RPBE. On average rev-vdW-DF2 put the 7 from the gas 0.56 eV (77%) too low, the 5 splittings on the surface 0.29 eV (31%) too low and the 3 recombinations 0.28 eV (22%) too high. In rev-vdW-DF2, 29 differences between them of over 0.2 eV (0.87 on average) were 58% off, and 86% had the right sign. So rev-vdW-DF2 missed our pass mark (0.2 eV and 25%, with differences under 50% off and 85% right in sign). RPBE met it. Trends between faces are barely tested. No measured case had a halogen, a precursor or a large ligand, or was on Mo or a silicide.", "A random 162 steps were searched again on PET-MAD alone, about three times as hard and from another seed. In rev-vdW-DF2 its top was over 0.1 eV lower (about 14% of a typical barrier) in 24, and that much higher in 11. Only 10 of the lower ones were converged saddles that lead to the products, and those were at most 0.5 eV lower.", "As a test of the program alone, VASP made r²SCAN+rVV10 single points on the same structures for 1099 steps of smaller fragments without spin. Its barriers differed from our DFT code's by a mean 0.004 eV (0.6% of their mean size), and by at most 0.03."], "outcome": "The top is a saddle that was converged on DFT's forces, with a negative curvature along its mode. DFT relaxations from its two sides gave the structures before and after it. Those could stop at 0.05 eV/Å, so either may be a shelf and no true minimum.", "top_above_the_reactants_eV": {"rev-vdW-DF2": 0.67, "r²SCAN+rVV10": 0.81, "optB88-vdW": 0.74, "RPBE": 0.82, "range": "0.15 eV, 20% of their mean size (0.14 eV without RPBE)"}, "reaction_energy_eV": {"rev-vdW-DF2": -0.34, "r²SCAN+rVV10": -0.59, "optB88-vdW": -0.11, "RPBE": -0.63, "range": "0.52 eV, 125% of their mean size (0.48 eV without RPBE)", "signs": "agree"}, "rates": {"about": "By transition-state theory, at kT/h over the highest in free energy of the top and the two sides, with no tunnelling, diffusion or count of equivalent paths. Where two fragments meet, a constant is per site, and is to be multiplied by both coverages. The adsorbate's atoms vibrate harmonically on a rigid slab, with imaginary modes and those under 50 cm⁻¹ raised to that, which understates the entropy of what is loosely bound.", "°C": [200, 300, 400], "forward": {"rev-vdW-DF2_zero_point_change_to_the_top_eV": -0.04, "rev-vdW-DF2_prefactor_over_the_top_at_300_°C_per_s": "1.1e+13", "log10_rate_constant_per_s": {"rev-vdW-DF2": [6.3, 7.5, 8.4], "r²SCAN+rVV10": [4.8, 6.3, 7.4], "optB88-vdW": [5.5, 6.9, 7.9], "RPBE": [4.7, 6.2, 7.3], "range": [1.6, 1.3, 1.1], "range_without_RPBE": [1.5, 1.2, 1.0]}}, "backward": {"rev-vdW-DF2_zero_point_change_to_the_top_eV": -0.01, "rev-vdW-DF2_prefactor_over_the_top_at_300_°C_per_s": "1.8e+12", "log10_rate_constant_per_s": {"rev-vdW-DF2": [1.5, 3.4, 4.7], "r²SCAN+rVV10": [-2.5, 0.1, 1.9], "optB88-vdW": [3.2, 4.8, 5.9], "RPBE": [-3.1, -0.4, 1.5], "range": [6.3, 5.2, 4.4], "range_without_RPBE": [5.7, 4.7, 4.0]}}}, "in_rev-vdW-DF2": {"apart": {"cyclo[C(CH2CH3)(SiI)CHCHCHCH]*": "Si to 1 Co and 1 Si; I to 1 Co; C to 1 Si (×2)", "(EtCp)*": "C to 1 Co and 1 Si (×2); C to 1 Co", "SiI*": "Si to 2 Co and 4 Si"}, "along_the_path": {"before": {"eV_against_the_top_on_the_structures_mesh": -0.44, "parting_C8–Si9_Å": 1.99, "bonded": "Si to 1 Co and 1 Si; C to 1 Co; C to 1 Si"}, "top": {"eV_against_the_top_on_the_structures_mesh": 0.0, "parting_C8–Si9_Å": 2.58, "bonded": "Si to 1 Co and 2 Si; I to 1 Co; C to 1 Co (×2); C to 1 Si"}, "after": {"eV_against_the_top_on_the_structures_mesh": -0.04, "parting_C8–Si9_Å": 3.0, "bonded": "Si to 1 Co and 2 Si; I to 1 Co; C to 1 Co (×2); C to 1 Si"}}, "at_the_top": {"bonds_to_the_slab_Å": {"Si9–Co(s)": [2.27], "Si9–Si(s)": [2.34, 2.72], "I10–Co(s)": [2.67], "C13–Co(s)": [2.31], "C15–Co(s)": [2.14], "C17–Si(s)": [1.98]}, "own_bonds_Å": {"C1–C5": 1.53, "C5–C8": 1.52, "Si9–I10": 2.93, "C8–C11": 1.4, "C11–C13": 1.42, "C13–C15": 1.43, "C8–C17": 1.49, "C15–C17": 1.52}, "bader_charge_e": -0.58, "bader_charges_e": {"C1": 0.02, "C5": 0.07, "C8": -0.1, "Si9": 0.36, "I10": -0.29, "C11": -0.03, "C13": -0.09, "C15": -0.17, "C17": -0.54}, "work_function_eV": {"clean": 5.09, "with_it": 4.32}, "d_band_centre_of_the_bonded_atoms_when_clean_eV": -1.17, "largest_move_of_a_slab_atom_Å": 0.63, "wavenumbers_cm-1": "77i 38 51 80 86 87 108 135 149 169 205 239 269 274 305 322 413 525 588 630 740 750 762 812 842 860 907 928 963 1020 1037 1044 1053 1136 1200 1231 1249 1284 1331 1351 1368 1415 1430 1440 1444 2884 2939 2952 2976 3003 3012 3019 3092 3121", "structure_Å": "C1 0.00 0.00 3.61; H2 -0.43 0.48 4.49; H3 0.47 0.78 2.99; H4 -0.83 -0.42 3.02; C5 1.00 -1.07 4.03; H6 1.85 -0.62 4.56; H7 0.51 -1.74 4.76; C8 1.53 -1.99 2.94; Si9 2.79 -0.17 1.61; I10 5.42 0.76 2.49; C11 2.64 -2.84 3.13; H12 3.48 -2.61 3.79; C13 2.49 -4.05 2.40; H14 3.09 -4.93 2.58; C15 1.24 -4.02 1.71; H16 0.59 -4.88 1.55; C17 0.63 -2.65 1.95; H18 -0.44 -2.62 2.21; Co(s) 1.41 0.20 -0.15; Si(s) 3.37 -1.74 -0.03; Si(s) 2.38 2.21 0.37; Co(s) 6.42 1.37 0.09; Co(s) 2.66 -3.98 0.10; Si(s) 0.91 -2.22 0.04"}}, "run_times": ["a search for a fragment's poses with the learned potential PET-MAD (108 atoms): 1,922 s on 16 vCPUs (Intel Xeon).", "a search for a step's saddles with the learned potential PET-MAD (108 atoms): 2,079 s on 16 vCPUs (AMD EPYC).", "rev-vdW-DF2 search for a saddle and its ends in our DFT code, with the learned potential PET-MAD choosing the steps, 2 runs (108 atoms): 1,028 to 1,311 s each on 16 vCPUs (AMD EPYC, Intel Xeon).", "rev-vdW-DF2 relaxation of a slab in our DFT code (90 atoms): 25 s on 16 vCPUs (AMD EPYC).", "rev-vdW-DF2 single point on a slab in our DFT code, with a search for lower electronic states, 3 runs (90 to 108 atoms): 54 to 568 s each on 16 vCPUs (AMD EPYC, Intel Xeon).", "r²SCAN+rVV10 single point on a slab in our DFT code, with a search for lower electronic states, 2 runs (90 to 108 atoms): 262 to 432 s each on 16 vCPUs (Intel Xeon).", "optB88-vdW single point on a slab in our DFT code, with a search for lower electronic states, 2 runs (90 to 108 atoms): 63 to 86 s each on 16 vCPUs (AMD EPYC).", "RPBE single point on a slab in our DFT code, with a search for lower electronic states, 2 runs (90 to 108 atoms): 65 to 84 s each on 16 vCPUs (AMD EPYC, Intel Xeon).", "searches for saddles and their ends with a learned potential, and not DFT (108 atoms): 32 s on one shared H100.", "rev-vdW-DF2 force constants of an adsorbate by finite differences in our DFT code, 3 runs (108 atoms): 731 to 1,725 s each on 16 vCPUs (Intel Xeon)."]}